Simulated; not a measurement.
{"formula": "UAuSi", "space_group": "P-6m2", "property": "Bader charges", "method": {"name": "r²SCAN, with Bader's analysis of the density", "program": "our DFT code", "known_error": "In our tests on over 100 crystals, our DFT code's and VASP's mean charges of an element differed by 0.01 e in the median, and by about 0.3 e at most, in perchlorates, where our DFT code's match a calculation with all the electrons."}, "notes": ["A Bader charge is not an oxidation state: in a salt it's usually smaller, and in an alloy it also counts how the atoms share the space.", "Our own script averages the atoms' charges, and gives any maximum of the density on a bond between two like atoms of a non-metal or metalloid to those atoms.", "Electrons between the atoms, as in an electride, count as an atom's unless the density has a maximum there.", "The values leave out spin–orbit coupling.", "The remaining notes are on the crystal's structure and ground state.", "A partly filled 5f shell has several states in r²SCAN, and a calculation can end in one that is up to 0.1 eV per atom above the lowest, with another gap and another ranking of the magnetic orders. In our tests, r²SCAN's volumes for metals with moments on uranium ran from 4% too small to 7% too large.", "DFT can miss strong correlation in the 5f bands of uranium, so the real states at the Fermi level may be quite different.", "r²SCAN can give a metal moments that are too large, or that the real one lacks, and can choose the wrong order."], "caution": "The crystal's structure or ground state is in some doubt; see the notes after the results.", "structure": {"cell": {"a": 4.31, "c": 3.97}, "sites": [["U", "1a", 0, 0, 0], ["Au", "1d", "1/3", "2/3", 0.5], ["Si", "1f", "2/3", "1/3", 0.5]], "relaxed_in": "r²SCAN", "starting_structure": "a measured one from the Crystallography Open Database"}, "values": {"mean_charges_e": {"U": 1.66, "Au": -1.45, "Si": -0.2}, "mean_basin_volumes_Å3": {"U": 21.4, "Au": 24.5, "Si": 18.0}}, "ground_state": {"method": "r²SCAN", "program": "our DFT code", "energy_above_hull_meV_per_atom": 0, "magnetic_order": "antiferromagnetic"}, "notes_on_the_results": {"notes": ["The remaining notes are on the crystal's structure and ground state.", "Its volume ends 5% larger than in the measured structure from which it began, which is beyond the usual error.", "The ground state's moments on uranium are the spins alone, without the orbital moments that spin–orbit coupling brings. The real moments on uranium, and their order, may be quite different, and in many such metals they vanish.", "In its magnetic order, a distortion strains the crystal by up to 0.7% and shifts atoms by up to 0.03 Å, which is averaged out in the structure that is given."]}, "run_times": {"this_property": ["Our DFT code, r²SCAN single point with Bader charges (12 atoms, 1,088 k-points, spin-polarised): 4.5 min on 16 vCPUs (AMD EPYC)."]}}